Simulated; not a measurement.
{"formula": "BaCuZnF7", "space_group": "P2_1/c", "property": "orbital make-up of the electronic states", "method": {"name": "r²SCAN, with Löwdin's projections of the states", "program": "our DFT code", "known_error": "In our tests on 61 crystals, our DFT code and VASP agreed within 0.05 eV on a centre and 1 point on a share nine times in ten, but another choice of orbitals often changes a share by 10 to 60% of itself, and typically moves a centre by 0.1 eV, or by 0.3 for an early metal's d and 0.7 for a metal's p."}, "notes": ["Our DFT code projects the states on free atoms' orbitals, made orthogonal by Löwdin's method, and our own script averages over energy, so counts and shares are approximate.", "A shell's centre is the mean energy of the middle 80% of its filled states, over all its element's atoms, and its marks are the means around their 10% and 90% points. Its count includes its share of the bonds, so a formally empty shell has one too.", "What a shell has below the lowest energy that is counted, as in the 2s bands of N, O and F, is left out, so its count can be short.", "In our tests against measurement (in arXiv:1505.05245 and arXiv:2007.11150), r²SCAN put the d states of Zn and Cd 1.6 to 3.2 eV too high.", "Energies are from the valence-band top, and states are counted down to −12 eV, or −17 for Ba 5p and Zn 3d. A shell may have gaps between its marks, so its centre is a mean and needn't be a level. Weight in a distant band can pull a mark far out, and the centre too.", "The shares of the highest filled and the lowest empty state are means over any states that are degenerate with them. Those within 0.3 eV can differ, since a flatter band nearby can outweigh that state.", "The rest of the states lies in shells that aren't named, such as most elements' outer s, or in no orbital, as between the atoms. Most metals' empty p shells aren't projected on, so their neighbours' counts and shares take in part of that weight.", "The empty d shell of Ba is projected on for the shares, and not for the counts.", "The d shell of Ba is wide enough to take in part of the neighbours' states, so its weight in the filled states can be too high.", "These states are calculated without spin–orbit coupling, which would split Ba 5p.", "The remaining notes are on the crystal's structure and ground state.", "r²SCAN can choose the wrong magnetic order, or give one to a crystal that really has none."], "caution": "The crystal's structure or ground state is in some doubt; see the notes after the results.", "values": {"filled_shells": {"Ba 5p": {"electrons_per_atom": 6.0, "centre_eV": -9.09, "lower_mark_eV": -9.2, "upper_mark_eV": -8.0}, "Cu 3d": {"electrons_per_atom": 8.7, "centre_eV": -3.66, "lower_mark_eV": -5.8, "upper_mark_eV": -1.2}, "Zn 3d": {"electrons_per_atom": 9.9, "centre_eV": -2.92, "lower_mark_eV": -4.5, "upper_mark_eV": -0.7}, "F 2p": {"electrons_per_atom": 5.7, "centre_eV": -2.44, "lower_mark_eV": -4.8, "upper_mark_eV": -0.8}}, "shares_within_0.3_eV_of_the_valence_band_top_percent": {"F 2p": 63, "Zn 3d": 32, "Cu 3d": 3, "Ba 5d": 1, "the rest": 2}, "shares_within_0.3_eV_of_the_conduction_band_bottom_percent": {"Cu 3d": 56, "F 2p": 40, "Zn 3d": 1, "Ba 5d": 1, "the rest": 3}, "shares_of_the_highest_filled_state_percent": {"F 2p": 64, "Zn 3d": 31, "Cu 3d": 3, "the rest": 1}, "shares_of_the_lowest_empty_state_percent": {"Cu 3d": 58, "F 2p": 38, "Zn 3d": 1, "Ba 5d": 1, "the rest": 3}}, "structure": {"cell": {"a": 5.52, "b": 9.822, "c": 9.495, "beta": 93.06}, "sites": [["Ba", "4e", 0.2415, 0.1819, 0.0002], ["Cu", "4e", 0.305, 0.614, 0.1871], ["Zn", "4e", 0.1965, 0.6011, 0.8113], ["F", "4e", 0.0253, 0.7067, 0.2483], ["F", "4e", 0.1174, 0.5437, 0.6232], ["F", "4e", 0.1388, 0.0467, 0.6301], ["F", "4e", 0.2394, 0.691, 0.0029], ["F", "4e", 0.3853, 0.5433, 0.3646], ["F", "4e", 0.3948, 0.0558, 0.3776], ["F", "4e", 0.4767, 0.724, 0.7463]], "relaxed_in": "r²SCAN", "starting_structure": "a calculated one from the Materials Project"}, "ground_state": {"method": "r²SCAN", "program": "our DFT code", "energy_above_hull_meV_per_atom": 0, "magnetic_order": "antiferromagnetic"}, "notes_on_the_results": {"notes": ["The highest energy at which Ba 5p holds most of the states is −8.96 eV, and the next band begins 2.80 eV above that.", "The remaining notes are on the crystal's structure and ground state.", "Without a U, the gap in r²SCAN of a compound with moments on an open d shell can be several times too narrow."]}, "run_times": {"this_property": ["Our DFT code, r²SCAN single point with density of states, 2 runs (40 atoms, 45 k-points, 360-point k-mesh for the density of states, spin-polarised): 10 to 12 min each on 16 vCPUs (AMD EPYC).", "Of these, the runs added for the analysis of the shells (methods run: r²SCAN) used 2.7 vCPU-hours.", "Of these, the runs added for the analysis of the band edges (methods run: r²SCAN) used 3.1 vCPU-hours.", "A calculation may also rest on runs that weren't added for it."]}}